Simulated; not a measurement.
{"formula": "CrSeCl", "space_group": "P3m1", "property": "electric field gradients and quadrupole couplings", "method": {"name": "r²SCAN+rVV10", "program": "dft", "known_error": "In our tests on 74 crystals, none a known magnet or with a U, 83 quadrupole couplings lay typically 10% from the measured ones, but small ones can be far off, and in four salts with nearly degenerate d orbitals Fe's Mössbauer splittings were mostly 1.6 to 3 times too large."}, "notes": ["The gradients are for atoms at rest. Vzz is the tensor's principal value of largest size. A coupling is the size of eQVzz/h, for the isotope's tabulated quadrupole moment Q (Stone, IAEA, INDC(NDS)-0833, 2021).", "The gradients are those of the magnetic state, whose order, uneven filling of the orbitals or slight distortion can give a site a gradient or an asymmetry that the structure's symmetry forbids. Where it makes a site's atoms differ, the largest is given. An NQR line leaves out the hyperfine field of that order, which would split it.", "The remaining notes are on the crystal's structure and ground state.", "Without a U, the gap in r²SCAN+rVV10 of a compound with moments on an open d shell can be several times too narrow.", "r²SCAN+rVV10 can choose the wrong magnetic order, or give one to a crystal that really has none."], "structure": {"cell": {"a": 3.522, "c": 5.989}, "sites": [["Cr", "1a", 0, 0, 0], ["Se", "1b", "1/3", "2/3", 0.2305], ["Cl", "1c", "2/3", "1/3", 0.7604]], "relaxed_in": "r²SCAN+rVV10", "starting_structure": "a calculated one from the Alexandria database"}, "values": {"sites": {"Cr": {"Vzz_1e21_V_per_m2": 0.087, "asymmetry": 0.0, "isotope": "53Cr", "quadrupole_coupling_size_MHz": 0.315, "highest_NQR_line_MHz": 0.157}, "Se": {"Vzz_1e21_V_per_m2": -9.5, "asymmetry": 0.0}, "Cl": {"Vzz_1e21_V_per_m2": -0.78, "asymmetry": 0.0, "Vzz_axis": "along c", "isotope": "35Cl", "quadrupole_coupling_size_MHz": 1.55, "highest_NQR_line_MHz": 0.773}}}, "ground_state": {"method": "r²SCAN+rVV10", "program": "dft", "energy_above_hull_meV_per_atom": 0, "magnetic_order": "ferromagnetic"}, "notes_on_the_results": {"notes": ["By Löwdin's projections, Cl's p orbital along the axis of Vzz holds 1.82 electrons, and the two across it 1.82 each on average. These counts move charge from anions to cations, so they compare only between sites with like neighbours, and to about 0.03 electron. In our tests an imbalance of under 0.2 electron followed the gradient poorly.", "The remaining notes are on the crystal's structure and ground state.", "The crystal's relaxation began in space group Cm with 3 atoms in the primitive cell, and ended within 0.03 Å of the higher symmetry of space group P3m1."]}, "run_times": {"this_property": ["r²SCAN+rVV10 single point with electric field gradients (3 atoms, 576 k-points, spin-polarised): 60 s on 4 vCPUs (Intel Xeon).", "r²SCAN+rVV10 single point (3 atoms, 576 k-points, spin-polarised): 68 s on 4 vCPUs (Intel Xeon).", "Together these used 8.5 vCPU-minutes."]}}